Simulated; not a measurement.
{"formula": "Dy2OS2", "space_group": "Pnma", "property": "band gap under pressure", "method": {"name": "r²SCAN, from cells of slightly less and more volume with the shape and atoms relaxed, at 0 K", "program": "our DFT code", "known_error": "In our tests of r²SCAN on nine mostly stiff crystals without moments, the gap's dE/d ln V was on average 1.0 eV from the measured one and its dE/dP 7 meV per GPa, though a soft crystal's error per GPa can be many times that; none of those tests used our PAW files with 4f in the core."}, "notes": ["With 4f held in the core, the band edges are those of the other electrons, and the real crystal may have a 4f level between them.", "The remaining notes are on the crystal's structure and ground state.", "Dy is calculated as trivalent, with its 4f electrons held in the core, so their moment and levels are left out. Its PAW file is pslibrary's, regenerated with an added f projector that was set by agreement with VASP.", "The gap in r²SCAN is usually too narrow, but the 4f levels that are left out, above all Pr's and Tb's, can really lie inside a wide gap, and make the real one narrower still."], "structure": {"cell": {"a": 15.536, "b": 3.796, "c": 6.727}, "sites": [["Dy", "4c", 0.0408, 0.25, 0.2054], ["Dy", "4c", 0.1645, 0.25, 0.7557], ["O", "4c", 0.0307, 0.25, 0.8689], ["S", "4c", 0.3187, 0.25, 0.5454], ["S", "4c", 0.4004, 0.25, 0.0133]], "relaxed_in": "r²SCAN", "starting_structure": "a measured one from the Crystallography Open Database"}, "values": {"gap_slope_with_pressure_meV_per_GPa": -40.7, "gap_slope_with_log_volume_eV": 3.48, "least_direct_gap_slope_with_log_volume_eV": 3.48, "hydrostatic_bulk_modulus_GPa": 85.3}, "ground_state": {"method": "r²SCAN", "program": "our DFT code", "energy_above_hull_meV_per_atom": 12, "band_gap_eV": 2.56, "magnetic_order_without_4f_moments": "none"}, "notes_on_the_results": {"notes": ["With 2% less and more volume (steps of 0.02 in ln V), and the shape and atoms relaxed, the pressure changes by +1.79 and −1.63 GPa, which is a bulk modulus of 85.3 GPa. Each 1% of volume changes a by 0.47%, b by 0.29% and c by 0.24%.", "The r²SCAN gap changes by −70 meV when squeezed and by +69 meV when stretched, so dE/d ln V is 3.48 eV and dE/dP is −40.7 meV per GPa.", "The gap stays direct, so the least direct gap has nearly the same slope."]}, "run_times": {"this_property": ["Our DFT code, r²SCAN relaxation in a fixed cell, 6 runs (20 atoms, 100 k-points): from 19 s (4 steps) to 27 s (5 steps) on 16 vCPUs (AMD EPYC), summing to 2.2 min.", "Our DFT code, r²SCAN single point with band energies, 3 runs (20 atoms, 24 k-points, bands at 36 k-points): 7 to 11 s each on 16 vCPUs (AMD EPYC), summing to 27 s.", "Together these used 42 vCPU-minutes."]}}